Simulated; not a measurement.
{"formula": "Sr2In2O5", "space_group": "Ima2", "property": "shifts of the vibrations at Γ with pressure", "method": {"name": "harmonic modes at Γ, from force constants by perturbation theory in r²SCAN, in cells with 2% less and more volume, with the shape and atoms relaxed", "program": "The DFT code, with our own scripts for the modes and their slopes", "known_error": "In our tests on 14 insulators without moments, half of 62 measured slopes, all under 10 cm⁻¹ per GPa, were met within 0.4, and nine in ten within 1.1."}, "notes": ["A Grüneisen parameter is −d ln ν/d ln V, and a slope is that times the frequency over the bulk modulus, both at zero pressure and 0 K.", "In our tests, two codes' Grüneisen parameters differed by up to 0.15 for lines above 170 cm⁻¹, and mostly by up to 0.4 for those from 90 to 150, and none under 90 was compared. For a line near 90 cm⁻¹ that pressure softens fast, they were −5.9 and −4.4.", "Polar modes are taken at their transverse frequencies.", "The remaining notes are on the crystal's structure and ground state.", "The gap of an oxide of Zn, Cd, In or tetravalent Sn in r²SCAN is often half the real one."], "structure": {"cell": {"a": 15.862, "b": 6.066, "c": 5.837}, "sites": [["Sr", "8c", 0.107, 0.025, 0], ["In", "4a", 0, 0, 0.4866], ["In", "4b", 0.25, 0.5634, 0.028], ["O", "4b", 0.25, 0.6178, 0.3858], ["O", "8c", 0.0161, 0.7442, 0.2403], ["O", "8c", 0.1385, 0.0782, 0.4436]], "relaxed_in": "r²SCAN", "starting_structure": "a measured one from the Crystallography Open Database"}, "values": {"highest_mode_slope_cm-1_per_GPa": 8.0, "highest_mode_gruneisen_parameter": 1.28, "least_gruneisen_parameter_of_modes_from_50_cm-1": 0.1, "modes": [{"frequency_cm-1": 76, "symmetry": "B1", "allowed_in": "Raman and infrared", "gruneisen_parameter": 7.2, "slope_cm-1_per_GPa": 4.9, "kinetic_energy_and_motion": "Sr 54%, O 46%"}, {"frequency_cm-1": 90, "symmetry": "A1", "allowed_in": "Raman and infrared", "gruneisen_parameter": 1.1, "slope_cm-1_per_GPa": 0.9, "kinetic_energy_and_motion": "In 53%, Sr 30%, O 16%"}, {"frequency_cm-1": 100, "symmetry": "B2", "allowed_in": "Raman and infrared", "gruneisen_parameter": 0.1, "slope_cm-1_per_GPa": 0.1, "kinetic_energy_and_motion": "In 58%, Sr 32%"}, {"frequency_cm-1": 103, "symmetry": "A1", "allowed_in": "Raman and infrared", "gruneisen_parameter": 1.2, "slope_cm-1_per_GPa": 1.1, "kinetic_energy_and_motion": "In 58%, Sr 30%"}, {"frequency_cm-1": 104, "symmetry": "A2", "allowed_in": "Raman", "gruneisen_parameter": 2.6, "slope_cm-1_per_GPa": 2.4, "kinetic_energy_and_motion": "Sr 84%"}, {"frequency_cm-1": 111, "symmetry": "B2", "allowed_in": "Raman and infrared", "gruneisen_parameter": 2.9, "slope_cm-1_per_GPa": 2.9, "kinetic_energy_and_motion": "Sr 83%"}, {"frequency_cm-1": 115, "symmetry": "A2", "allowed_in": "Raman", "gruneisen_parameter": 1.6, "slope_cm-1_per_GPa": 1.7, "kinetic_energy_and_motion": "Sr 92%"}, {"frequency_cm-1": 123, "symmetry": "B2", "allowed_in": "Raman and infrared", "gruneisen_parameter": 1.4, "slope_cm-1_per_GPa": 1.5, "kinetic_energy_and_motion": "Sr 45%, In 42%"}, {"frequency_cm-1": 123, "symmetry": "B1", "allowed_in": "Raman and infrared", "gruneisen_parameter": 5.7, "slope_cm-1_per_GPa": 6.3, "kinetic_energy_and_motion": "O 45%, Sr 44%"}, {"frequency_cm-1": 130, "symmetry": "B1", "allowed_in": "Raman and infrared", "gruneisen_parameter": 1.7, "slope_cm-1_per_GPa": 2.0, "kinetic_energy_and_motion": "Sr 66%, In 29%"}, {"frequency_cm-1": 138, "symmetry": "B1", "allowed_in": "Raman and infrared", "gruneisen_parameter": 2.3, "slope_cm-1_per_GPa": 2.8, "kinetic_energy_and_motion": "Sr 50%, In 31%, O 19%"}, {"frequency_cm-1": 138, "symmetry": "B2", "allowed_in": "Raman and infrared", "gruneisen_parameter": 1.5, "slope_cm-1_per_GPa": 1.9, "kinetic_energy_and_motion": "In 79%"}, {"frequency_cm-1": 143, "symmetry": "A1", "allowed_in": "Raman and infrared", "gruneisen_parameter": 2.9, "slope_cm-1_per_GPa": 3.7, "kinetic_energy_and_motion": "Sr 46%, In 32%, O 22%"}, {"frequency_cm-1": 145, "symmetry": "A2", "allowed_in": "Raman", "gruneisen_parameter": 1.0, "slope_cm-1_per_GPa": 1.3, "kinetic_energy_and_motion": "Sr 88%"}, {"frequency_cm-1": 151, "symmetry": "B2", "allowed_in": "Raman and infrared", "gruneisen_parameter": 1.9, "slope_cm-1_per_GPa": 2.6, "kinetic_energy_and_motion": "O 45%, In 31%, Sr 24%"}, {"frequency_cm-1": 152, "symmetry": "A2", "allowed_in": "Raman", "gruneisen_parameter": 0.8, "slope_cm-1_per_GPa": 1.1, "kinetic_energy_and_motion": "In 80%"}, {"frequency_cm-1": 163, "symmetry": "B1", "allowed_in": "Raman and infrared", "gruneisen_parameter": 0.9, "slope_cm-1_per_GPa": 1.3, "kinetic_energy_and_motion": "In 44%, O 35%, Sr 21%"}, {"frequency_cm-1": 171, "symmetry": "B2", "allowed_in": "Raman and infrared", "gruneisen_parameter": 1.77, "slope_cm-1_per_GPa": 2.7, "kinetic_energy_and_motion": "Sr 51%, In 42%"}, {"frequency_cm-1": 174, "symmetry": "A1", "allowed_in": "Raman and infrared", "gruneisen_parameter": 1.42, "slope_cm-1_per_GPa": 2.2, "kinetic_energy_and_motion": "Sr 50%, In 41%"}, {"frequency_cm-1": 184, "symmetry": "A1", "allowed_in": "Raman and infrared", "gruneisen_parameter": 1.24, "slope_cm-1_per_GPa": 2.1, "kinetic_energy_and_motion": "Sr 82%"}, {"frequency_cm-1": 189, "symmetry": "A2", "allowed_in": "Raman", "gruneisen_parameter": 1.78, "slope_cm-1_per_GPa": 3.0, "kinetic_energy_and_motion": "O 78%, In 18%"}, {"frequency_cm-1": 201, "symmetry": "B2", "allowed_in": "Raman and infrared", "gruneisen_parameter": 1.01, "slope_cm-1_per_GPa": 1.8, "kinetic_energy_and_motion": "O 54%, In 38%"}, {"frequency_cm-1": 202, "symmetry": "B1", "allowed_in": "Raman and infrared", "gruneisen_parameter": 1.98, "slope_cm-1_per_GPa": 3.6, "kinetic_energy_and_motion": "O 67%, In 30%"}, {"frequency_cm-1": 205, "symmetry": "A1", "allowed_in": "Raman and infrared", "gruneisen_parameter": 1.58, "slope_cm-1_per_GPa": 3.0, "kinetic_energy_and_motion": "O 76%"}, {"frequency_cm-1": 235, "symmetry": "A1", "allowed_in": "Raman and infrared", "gruneisen_parameter": 1.75, "slope_cm-1_per_GPa": 3.7, "kinetic_energy_and_motion": "O 83%"}, {"frequency_cm-1": 237, "symmetry": "A2", "allowed_in": "Raman", "gruneisen_parameter": 1.39, "slope_cm-1_per_GPa": 3.0, "kinetic_energy_and_motion": "O 85%"}, {"frequency_cm-1": 244, "symmetry": "A1", "allowed_in": "Raman and infrared", "gruneisen_parameter": 1.24, "slope_cm-1_per_GPa": 2.7, "kinetic_energy_and_motion": "O 83%"}, {"frequency_cm-1": 246, "symmetry": "B1", "allowed_in": "Raman and infrared", "gruneisen_parameter": 1.22, "slope_cm-1_per_GPa": 2.7, "kinetic_energy_and_motion": "In 56%, O 26%, Sr 19%"}, {"frequency_cm-1": 264, "symmetry": "B2", "allowed_in": "Raman and infrared", "gruneisen_parameter": 2.18, "slope_cm-1_per_GPa": 5.2, "kinetic_energy_and_motion": "O 83%"}, {"frequency_cm-1": 269, "symmetry": "A2", "allowed_in": "Raman", "gruneisen_parameter": 1.34, "slope_cm-1_per_GPa": 3.3, "kinetic_energy_and_motion": "O 63%, In 29%"}, {"frequency_cm-1": 272, "symmetry": "B1", "allowed_in": "Raman and infrared", "gruneisen_parameter": 1.84, "slope_cm-1_per_GPa": 4.5, "kinetic_energy_and_motion": "O 73%, In 22%"}, {"frequency_cm-1": 282, "symmetry": "A2", "allowed_in": "Raman", "gruneisen_parameter": 1.56, "slope_cm-1_per_GPa": 4.0, "kinetic_energy_and_motion": "O 62%, In 28%"}, {"frequency_cm-1": 292, "symmetry": "B2", "allowed_in": "Raman and infrared", "gruneisen_parameter": 0.77, "slope_cm-1_per_GPa": 2.0, "kinetic_energy_and_motion": "O 90%"}, {"frequency_cm-1": 307, "symmetry": "B2", "allowed_in": "Raman and infrared", "gruneisen_parameter": 1.45, "slope_cm-1_per_GPa": 4.0, "kinetic_energy_and_motion": "O 93%"}, {"frequency_cm-1": 312, "symmetry": "B1", "allowed_in": "Raman and infrared", "gruneisen_parameter": 1.66, "slope_cm-1_per_GPa": 4.7, "kinetic_energy_and_motion": "O 84%"}, {"frequency_cm-1": 321, "symmetry": "A2", "allowed_in": "Raman", "gruneisen_parameter": 2.02, "slope_cm-1_per_GPa": 5.9, "kinetic_energy_and_motion": "O 95%"}, {"frequency_cm-1": 326, "symmetry": "A1", "allowed_in": "Raman and infrared", "gruneisen_parameter": 1.12, "slope_cm-1_per_GPa": 3.3, "kinetic_energy_and_motion": "O 89%"}, {"frequency_cm-1": 358, "symmetry": "A1", "allowed_in": "Raman and infrared", "gruneisen_parameter": 1.08, "slope_cm-1_per_GPa": 3.5, "kinetic_energy_and_motion": "O 96%"}, {"frequency_cm-1": 385, "symmetry": "B1", "allowed_in": "Raman and infrared", "gruneisen_parameter": 1.34, "slope_cm-1_per_GPa": 4.7, "kinetic_energy_and_motion": "O 95%"}, {"frequency_cm-1": 386, "symmetry": "B2", "allowed_in": "Raman and infrared", "gruneisen_parameter": 0.93, "slope_cm-1_per_GPa": 3.3, "kinetic_energy_and_motion": "O 90%; stretches In–O"}, {"frequency_cm-1": 399, "symmetry": "A2", "allowed_in": "Raman", "gruneisen_parameter": 1.32, "slope_cm-1_per_GPa": 4.8, "kinetic_energy_and_motion": "O 99%"}, {"frequency_cm-1": 438, "symmetry": "B1", "allowed_in": "Raman and infrared", "gruneisen_parameter": 2.57, "slope_cm-1_per_GPa": 10.2, "kinetic_energy_and_motion": "O 100%; stretches In–O"}, {"frequency_cm-1": 508, "symmetry": "A1", "allowed_in": "Raman and infrared", "gruneisen_parameter": 0.88, "slope_cm-1_per_GPa": 4.1, "kinetic_energy_and_motion": "O 95%; stretches In–O"}, {"frequency_cm-1": 529, "symmetry": "B2", "allowed_in": "Raman and infrared", "gruneisen_parameter": 1.12, "slope_cm-1_per_GPa": 5.4, "kinetic_energy_and_motion": "O 94%; stretches In–O"}, {"frequency_cm-1": 560, "symmetry": "A2", "allowed_in": "Raman", "gruneisen_parameter": 1.54, "slope_cm-1_per_GPa": 7.8, "kinetic_energy_and_motion": "O 91%; stretches In–O"}, {"frequency_cm-1": 582, "symmetry": "A1", "allowed_in": "Raman and infrared", "gruneisen_parameter": 1.7, "slope_cm-1_per_GPa": 9.0, "kinetic_energy_and_motion": "O 94%; stretches In–O"}, {"frequency_cm-1": 594, "symmetry": "B1", "allowed_in": "Raman and infrared", "gruneisen_parameter": 1.32, "slope_cm-1_per_GPa": 7.1, "kinetic_energy_and_motion": "O 90%; stretches In–O"}, {"frequency_cm-1": 602, "symmetry": "B2", "allowed_in": "Raman and infrared", "gruneisen_parameter": 1.6, "slope_cm-1_per_GPa": 8.7, "kinetic_energy_and_motion": "O 95%; stretches In–O"}, {"frequency_cm-1": 623, "symmetry": "B2", "allowed_in": "Raman and infrared", "gruneisen_parameter": 1.19, "slope_cm-1_per_GPa": 6.7, "kinetic_energy_and_motion": "O 99%; stretches In–O"}, {"frequency_cm-1": 635, "symmetry": "A1", "allowed_in": "Raman and infrared", "gruneisen_parameter": 1.2, "slope_cm-1_per_GPa": 6.9, "kinetic_energy_and_motion": "O 97%; stretches In–O"}, {"frequency_cm-1": 688, "symmetry": "A2", "allowed_in": "Raman", "gruneisen_parameter": 1.28, "slope_cm-1_per_GPa": 8.0, "kinetic_energy_and_motion": "O 99%; stretches In–O"}], "bulk_modulus_GPa": 110, "percent_change_of_axes_for_1_percent_of_volume": {"a": 0.36, "b": 0.28, "c": 0.36}}, "ground_state": {"method": "r²SCAN", "program": "dft", "energy_above_hull_meV_per_atom": 46, "magnetic_order": "none"}, "notes_on_the_results": {"notes": ["A separate calculation of its harmonic spectrum, by frozen waves, found no imaginary mode at its own wavevectors."]}, "run_times": {"this_property": ["r²SCAN relaxation in a fixed cell, 6 runs (18 atoms, 144 k-points): from 17 s (3 steps) to 30 s (5 steps) on 16 vCPUs (AMD EPYC), summing to 2.2 min.", "r²SCAN DFPT Γ-point phonons with their ground state, 3 runs (18 atoms, 120 k-points): 72 s to 1.8 min each on 16 vCPUs (AMD EPYC), summing to 4.3 min.", "Together these used 1.7 vCPU-hours."]}}